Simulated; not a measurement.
{"formula": "Mg3Sb2", "space_group": "P-3m1", "property": "relaxed structure and ground state", "method": {"name": "r²SCAN", "program": "dft", "spin_orbit_shift_from": {"band gap": "r²SCAN+SOC", "formation energy": "r²SCAN+SOC"}, "in_general": "The crystal is relaxed with density functional theory in a plane-wave PAW code, using r²SCAN, a meta-GGA functional, with spin. DFT starts from a learned potential's guess (PET-MAD or PET-OMat) where that lies near the starting structure, and from the starting structure too where the guess goes far. A few collinear magnetic orders are tried wherever a moment survives, and the relaxation keeps the starting symmetry unless such an order lowers it. All this is at 0 K, for perfectly ordered crystals, without zero-point energy, spin–orbit coupling, a Hubbard U or long-range dispersion forces."}, "structure": {"cell": {"a": 4.567, "c": 7.245}, "sites": [["Mg", "1a", 0, 0, 0], ["Mg", "2d", "1/3", "2/3", 0.3665], ["Sb", "2d", "1/3", "2/3", 0.7713]], "relaxed_in": "r²SCAN", "starting_structure": "a measured one from the Crystallography Open Database", "before_relaxation": {"space_group": "P-3m1", "cell": {"a": 4.573, "c": 7.229}, "sites": [["Mg", "1a", 0, 0, 0], ["Mg", "2d", "1/3", "2/3", 0.37], ["Sb", "2d", "1/3", "2/3", 0.765]]}}, "values": {"volume_Å3_per_atom": 26.17, "density_g_per_cm3": 4.02, "formation_energy_eV_per_atom": -0.496, "cohesive_energy_eV_per_atom": 2.54, "band_gap_eV": 0.61, "least_direct_gap_eV": 1.78, "formation_energy_with_spin_orbit_eV_per_atom": -0.496, "band_gap_with_spin_orbit_eV": 0.49, "magnetic_order": "none"}, "measured": ["Measured at an unlisted temperature: a = 4.573 Å and c = 7.229 Å (Zeitschrift für Physikalische Chemie, Abteilung B: Chemie der Elementarprozesse, Aufbau der Materie 21, 138, 1933; COD 1539534). Cells that old were often given in kX units, and so may be 0.2% too short. The relaxed volume is the same. In the measured cell, the relaxed fractional coordinates put every atom within 0.05 Å of its measured place."], "notes_on_the_results": {"notes": ["Relaxed Mg₃Sb₂: space group P-3m1, 5 atoms in the primitive cell, 26.17 Å³ per atom, 4.02 g/cm³", "Neighbours: Mg1 has 6 Sb at 3.11 Å [octahedron, angles 86 to 94°]. Mg2 has 4 Sb (3 at 2.82 and 1 at 2.93 Å) and 3 Mg at 3.27 Å. Sb has 7 Mg (3 at 2.82, 1 at 2.93 and 3 at 3.11 Å).", "Formation energy: −0.496 eV per atom, from hcp Mg (space group P6_3/mmc) and rhombohedral Sb (space group R-3m).", "Magnetism: no moments survive from a start with parallel spins.", "Band gap (r²SCAN): 0.61 eV, indirect, from Γ to K. The least direct gap is 1.78 eV, at M.", "Band gap in r²SCAN, with spin–orbit coupling: 0.49 eV, against 0.61 eV without it. With it the least direct gap is 1.70 eV.", "In r²SCAN the coupling hardly changes the formation energy."]}, "run_times": {"this_calculation": ["r²SCAN single point, 3 runs (5 atoms): from 4 s (320 k-points) to 5 s (100 k-points, spin-polarised) on 4 vCPUs (AMD EPYC), summing to 13 s.", "r²SCAN relaxation (5 atoms, 196 k-points, 4 steps): 6 s on 4 vCPUs (AMD EPYC).", "r²SCAN single point with band energies, 3 runs (5 atoms, 240 k-points): from 4 s (bands at 12 k-points) to 7 s (bands at 118 k-points) on 4 vCPUs (AMD EPYC), summing to 16 s.", "r²SCAN+SOC single point with band energies (5 atoms, 144 k-points, bands at 10 k-points): 6 s on 4 vCPUs (AMD EPYC).", "r²SCAN+SOC single point with band energies (5 atoms, 144 k-points, with a search for the band edges over many further k-points): 4 s on 16 vCPUs (AMD EPYC).", "Together these used 3.8 vCPU-minutes."]}}